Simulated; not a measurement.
{"formula": "WP4O13", "space_group": "P-1", "property": "orbital make-up of the electronic states", "method": {"name": "r²SCAN+rVV10, with Löwdin's projections of the states", "program": "our DFT code", "known_error": "In our tests on 61 crystals, our DFT code and VASP agreed within 0.05 eV on a centre and 1 point on a share nine times in ten, but another choice of orbitals often changes a share by 10 to 60% of itself, and typically moves a centre by 0.1 eV, or by 0.3 for an early metal's d and 0.7 for a metal's p."}, "notes": ["Our DFT code projects the states on free atoms' orbitals, made orthogonal by Löwdin's method, and our own script averages over energy, so counts and shares are approximate.", "A shell's centre is the mean energy of the middle 80% of its filled states, over all its element's atoms, and its marks are the means around their 10% and 90% points. Its count includes its share of the bonds, so a formally empty shell has one too.", "What a shell has below the lowest energy that is counted, as in the 2s bands of N, O and F, is left out, so its count can be short.", "Energies are from the valence-band top, and states are counted down to −12 eV. A shell may have gaps between its marks, so its centre is a mean and needn't be a level. Weight in a distant band can pull a mark far out, and the centre too.", "The shares of the highest filled and the lowest empty state are means over any states that are degenerate with them. Those within 0.3 eV can differ, since a flatter band nearby can outweigh that state.", "The rest of the states lies in shells that aren't named, such as most elements' outer s, or in no orbital, as between the atoms. Most metals' empty p shells aren't projected on, so their neighbours' counts and shares take in part of that weight.", "These states are calculated without spin–orbit coupling, which would split W 5d.", "The remaining notes are on the crystal's structure and ground state.", "The gap in r²SCAN+rVV10 is typically 20 to 30% too narrow, by our tests."], "structure": {"cell": {"a": 5.08, "b": 7.75, "c": 11.802, "alpha": 82.84, "beta": 79.74, "gamma": 84.91}, "sites": [["W", "2i", 0.0889, 0.0448, 0.2711], ["P", "2i", 0.0437, 0.3621, 0.6978], ["P", "2i", 0.3077, 0.1278, 0.8655], ["P", "2i", 0.3748, 0.409, 0.1995], ["P", "2i", 0.4821, 0.2071, 0.4134], ["O", "2i", 0.0418, 0.8084, 0.339], ["O", "2i", 0.0808, 0.0117, 0.8501], ["O", "2i", 0.1083, 0.5089, 0.612], ["O", "2i", 0.1581, 0.273, 0.2033], ["O", "2i", 0.2064, 0.5912, 0.2015], ["O", "2i", 0.2501, 0.0949, 0.3962], ["O", "2i", 0.2538, 0.8839, 0.6513], ["O", "2i", 0.2694, 0.2951, 0.7734], ["O", "2i", 0.3134, 0.1689, 0.981], ["O", "2i", 0.3897, 0.601, 0.889], ["O", "2i", 0.4296, 0.9665, 0.1957], ["O", "2i", 0.4365, 0.3788, 0.3297], ["O", "2i", 0.4883, 0.2282, 0.5331]], "relaxed_in": "r²SCAN+rVV10", "starting_structure": "a calculated one from the Materials Project"}, "values": {"filled_shells": {"W 5d": {"electrons_per_atom": 3.1, "centre_eV": -5.79, "lower_mark_eV": -9.2, "upper_mark_eV": -2.4}, "P 3p": {"electrons_per_atom": 1.1, "centre_eV": -5.69, "lower_mark_eV": -9.8, "upper_mark_eV": -0.8}, "O 2p": {"electrons_per_atom": 4.9, "centre_eV": -3.29, "lower_mark_eV": -8.0, "upper_mark_eV": -0.5}}, "shares_within_0.3_eV_of_the_valence_band_top_percent": {"O 2p": 93, "P 3p": 3, "W 5d": 1, "the rest": 3}, "shares_within_0.3_eV_of_the_conduction_band_bottom_percent": {"W 5d": 64, "O 2p": 29, "P 3p": 2, "the rest": 5}, "shares_of_the_highest_filled_state_percent": {"O 2p": 94, "P 3p": 3, "the rest": 3}, "shares_of_the_lowest_empty_state_percent": {"W 5d": 66, "O 2p": 24, "P 3p": 4, "the rest": 5}}, "ground_state": {"method": "r²SCAN+rVV10", "program": "our DFT code", "energy_above_hull_meV_per_atom": 75, "magnetic_order": "none"}, "notes_on_the_results": {"notes": ["The remaining notes are on the crystal's structure and ground state.", "The crystal's relaxation began in space group P1 with 36 atoms in the primitive cell, and ended within 0.03 Å of the higher symmetry of space group P-1."]}, "run_times": {"this_property": ["Our DFT code, r²SCAN+rVV10 single point with density of states (36 atoms, 60 k-points, 440-point k-mesh for the density of states): 1.8 min on 16 vCPUs (AMD EPYC)."]}}